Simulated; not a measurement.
{"formula": "Ca2Cu2Ag", "space_group": "C2/c", "property": "plasma frequency and Fermi velocity", "method": {"name": "r²SCAN", "program": "The DFT code and BoltzTraP2 26.3.1", "known_error": "In our tests on 28 metals, its plasma frequencies missed the measured ones by 13% in the median and were mostly too high, most of all in the magnets Fe and FeSn, at 1.7 and 2.6 times the measured."}, "notes": ["BoltzTraP2 interpolated the bands from 5612 irreducible k-points. The sums over the Fermi surface are at 300 K, without spin–orbit coupling. The plasma frequency is Drude's, unscreened. All electrons are taken to have one mean free path λ, which isn't calculated. Correlations that make electrons heavier are left out."], "structure": {"cell": {"a": 9.823, "b": 5.622, "c": 7.914, "beta": 104.15}, "sites": [["Ca", "8f", 0.1472, 0.1445, 0.1462], ["Cu", "8f", 0.1421, 0.3561, 0.5029], ["Ag", "4e", 0, 0.6437, 0.25]], "relaxed_in": "r²SCAN", "starting_structure": "a calculated one from the Alexandria database"}, "values": {"plasma_frequency_eV": 3.79, "rms_fermi_velocity_1e5_m_per_s": 5.44, "resistivity_times_mean_free_path_1e-16_ohm_m2": 20.1, "lowest_plasma_frequency_eV": 3.67, "highest_plasma_frequency_eV": 3.95, "resistivity_times_mean_free_path_along_best_axis_1e-16_ohm_m2": 18.9, "resistivity_times_mean_free_path_along_worst_axis_1e-16_ohm_m2": 21.3}, "ground_state": {"method": "r²SCAN", "program": "dft", "energy_above_hull_meV_per_atom": 42, "magnetic_order": "none"}, "notes_on_the_results": {"notes": ["The plasma frequency is 3.95 eV at 5° from a, 3.75 at 5° from the normal to the ab plane and 3.67 along b, with a root mean square of 3.79. On their own k-mesh, these sums have 0.39 states per eV and atom at the Fermi level.", "The resistivity times λ is 18.9 × 10⁻¹⁶ Ω m² at 4° from a, 20.4 along b and 21.3 at 4° from the normal to the ab plane, with a harmonic mean of 20.1."]}, "run_times": {"this_property": ["r²SCAN single point with band energies, 16 runs (10 atoms, 200 k-points): from 15 s (bands at 115 k-points) to 55 s (bands at 692 k-points) on 16 vCPUs (AMD EPYC), summing to 8.0 min.", "BoltzTraP2, band interpolation and Boltzmann transport, 4 runs (10 atoms, 6 bands): from 5 s (115 irreducible k-points) to 25 s (2,076 irreducible k-points) on 4 vCPUs (AMD EPYC), summing to 44 s.", "BoltzTraP2, band interpolation and Boltzmann transport (10 atoms, 6 bands, 5,612 irreducible k-points): 5.4 min on 32 vCPUs (AMD EPYC).", "Together these used 5.0 vCPU-hours."]}}